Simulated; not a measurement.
{"formula": "Ba3In2P4", "space_group": "C2/c", "property": "point defect", "of": {"defect": "In on Ba's site", "site": ["Ba", "4e", 0, 0.0989, 0.25]}, "method": {"name": "DD-RSH-CAM supercell at one k-point, with the atoms held where r²SCAN+rVV10 left them after a search in PBEsol, and corrected for its size", "program": "VASP 6.6.1, with our DFT code for the band gap and the permittivities, and pydefect 0.10.1 for the correction"}, "notes": ["Charges from +1 to −1 were calculated, in a supercell of 54 atoms whose images lie 10.9 Å apart. There, at one mean-value k-point, away from Γ, VASP relaxed twelve defect structures with PBEsol, and then, with r²SCAN+rVV10, the best at each charge that the defect held. A relaxation stops, often at its first step in the second functional, once it is predicted to gain under 4 meV more in the first or 8 meV in the second, and that gain is counted. One that runs out of steps may have up to 50 meV left. The size correction (after Kumagai and Oba) uses a static permittivity of 16 to 21 by axis. Of two sites it is on the one that is lowest at a charge of +1, by 0.21 eV in PBEsol. Its other charges were started only there, and on another site its levels may differ.", "Only the nearest neighbours are listed, so longer bonds may be left out.", "The remaining notes are on the crystal's structure and ground state.", "The gap in r²SCAN+rVV10 is typically 20 to 30% too narrow, by our tests."], "caution": "Some of these results are doubtful; see the notes after them.", "values": {"host_band_gap_eV": 1.92, "stable_charges": [1, 0, -1], "further_charges_may_be_stable": true, "transition_levels": [{"charges": "+1/0", "above_valence_band_eV": 0.85, "below_conduction_band_eV": 1.07}, {"charges": "0/-1", "above_valence_band_eV": 0.9, "below_conduction_band_eV": 1.02}]}, "structure": {"cell": {"a": 14.012, "b": 10.871, "c": 7.07, "beta": 90.14}, "sites": [["Ba", "4e", 0, 0.0989, 0.25], ["Ba", "8f", 0.1225, 0.3705, 0.5438], ["In", "8f", 0.2037, 0.1224, 0.9158], ["P", "8f", 0.1162, 0.3253, 0.027], ["P", "8f", 0.1581, 0.0854, 0.568]], "relaxed_in": "r²SCAN+rVV10", "starting_structure": "a calculated one from the Materials Project"}, "ground_state": {"method": "r²SCAN+rVV10", "program": "our DFT code", "energy_above_hull_meV_per_atom": 0, "magnetic_order": "none"}, "notes_on_the_results": {"notes": ["VASP then ran DD-RSH-CAM on three of the defect's structures and on the perfect cell, with the atoms held. Those are the states that were stable in r²SCAN or might become so, and the hybrid hasn't tested any other charge. The valence-band top is the perfect cell's highest level, moved by r²SCAN's step from its k-point to the true top, and the gap of 1.9 eV is DD-RSH-CAM's by our DFT code. DD-RSH-CAM's share of exact exchange falls from 100% at short range to 12% at long range, which is the inverse of the crystal's electronic permittivity, and is half way between at 0.4 Å.", "As the Fermi level rises through the gap, the defect's charge seems to go from +1 to 0, then −1. (+1/0) lies 0.85 eV above the valence-band top and 1.07 eV below the conduction-band bottom. (0/−1) lies 0.90 eV above the valence-band top and 1.02 eV below the conduction-band bottom.", "Counting from the valence-band top, the study from r²SCAN+rVV10's energies, in HSE06's gap of 1.8 eV, has (+1/0) at 0.72 eV; (0/−1) at 0.81 eV. That puts (+1/0) 1.10 eV and (0/−1) 1.01 eV below HSE06's conduction-band bottom.", "At a charge of +1, it has 4 P at 2.65 to 2.99 Å and 2 In at 3.75 Å, where Ba had 6 P at 3.16 to 3.35 Å and 2 In at 3.72 Å (of which 2 P are now 3.77 to 3.84 Å away), and lies 0.5 Å off the site. At a charge of 0, with one unpaired electron and 41% of the atoms' spin on one In, it has 4 P at 2.80 to 3.11 Å and 2 In at 3.70 Å, where Ba had 6 P at 3.16 to 3.35 Å and 2 In at 3.72 Å (of which 2 P are now 3.69 to 3.72 Å away), and lies 0.3 Å off the site. At a charge of −1, it has 6 P at 3.03 to 3.63 Å and 2 In at 3.69 Å, where Ba had 6 P at 3.16 to 3.35 Å and 2 In at 3.72 Å.", "The study in r²SCAN has these doubts, which the hybrid hasn't tested. A separate search, for the crystal's doping limits, found this defect lower, with a formation energy at the valence-band top of 1.77 eV at a charge of −1, though perhaps on another site. So a stable charge or a level may be missing or wrong here.", "The charge 0 is stable by only 0.03 eV, which is within this method's error, so it may not be stable at all.", "The remaining notes are on the crystal's structure and ground state.", "Learned potentials relaxed some other structures of this formula and put them higher, and DFT didn't calculate them, so one may still be lower."], "on_the_method": {"known_error": "This sort of defect wasn't checked systematically, but donors' levels deeper than 0.1 eV were 0.4 eV from measured ones on average, and anion vacancies' 0.2 eV."}}, "run_times": {"this_property": ["Our DFT code, r²SCAN DFPT permittivity and Born charges with their ground state (18 atoms, 48 k-points, further k-points of its own for the field's response): 3.0 min on 16 vCPUs (AMD EPYC).", "Our DFT code, RPA@r²SCAN dielectric matrix at one q-point with its ground state (18 atoms, 2 k-points, 2,246 empty bands, 100 eV screening cutoff): 99 s on 16 vCPUs (AMD EPYC).", "Our DFT code, DD-RSH-CAM single point (18 atoms, 36 k-points): 2.7 min on 32 vCPUs (Intel Xeon).", "Our DFT code, DD-RSH-CAM's screened stand-in single point with band energies (18 atoms, 36 k-points, bands at 3 k-points): 4.1 min on 32 vCPUs (Intel Xeon).", "Our DFT code, r²SCAN single point (18 atoms, 24 k-points): 9 s on 4 vCPUs (AMD EPYC).", "Our DFT code, r²SCAN single point (18 atoms, 90 k-points): 9 s on 16 vCPUs (AMD EPYC).", "Our DFT code, r²SCAN single point with band energies, 3 runs (18 atoms, 24 k-points): from 9 s (bands at 15 k-points) to 17 s (bands at 58 k-points) on 16 vCPUs (AMD EPYC), summing to 36 s.", "Our DFT code, HSE06 single point with band energies (18 atoms, 30 k-points, bands at 3 k-points): 4.6 min on 32 vCPUs (AMD EPYC).", "Our DFT code, r²SCAN single point with band energies (18 atoms, 36 k-points, bands at 4 k-points): 23 s on 4 vCPUs (AMD EPYC).", "Our DFT code, r²SCAN DFPT Γ-point phonons, permittivity and Born charges with their ground state (18 atoms, 30 k-points, further k-points of its own for the field's response): 2.4 min on 16 vCPUs (AMD EPYC).", "pydefect, finite-size charge corrections, 14 runs: 2 to 3 s each on 4 vCPUs, summing to 31 s.", "Its runs, timed or not, include those on the perfect crystal, and the semilocal search for the defect's structures."]}}